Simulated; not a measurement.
{"material": "amorphous SiO₂/largely crystalline HfO₂ with an oxide layer of Dy, at 10.9×10¹⁴ cations/cm²", "family": "thinner and thicker dipole layers between amorphous silica and largely crystalline hafnia", "design": {"dopant": "Dy", "codopant": null, "share": 50, "cations": 12}, "added_cations_1e14_per_cm2": {"Dy": 10.88}, "method": "Learned potentials made this structure. NEP89 quenched the two films, and PET-MAD relaxed them, and then, with every mass set to 25 u, melted the middle of the stack at 5000 K, held it at 3200 K for 4.5 ps, cooled it to 1400 K in 9 ps and then to 100 K, and relaxed it. r²SCAN in our DFT code at 500 eV (PAW, Γ point, dipole correction) then relaxed it for up to 12 steps, towards 0.12 eV/Å. Atoms tagged 0 stayed where the potentials put them, and those tagged 2 moved as one body. The undoped stacks' and crystalline oxides' values were calculated beforehand in our DFT code, with the same PAW files. A threshold shift is the vacuum step of a blank, which is the same stack with a layer of HfO₂, less this stack's. The learned potential is poor for open 4f shells, so it melted Y in place of Dy, and only the DFT relaxation tells the two apart. There Dy is trivalent, with its 4f electrons held in the core, so their levels are left out of the gap. The blank's layer has as many cations as this one. What HSE06 adds to the blank is taken from a blank with eight. No cell was tested for whether bonds still join the silica to the hafnia.", "check_against_measurements": "At this dose the method failed its check. With La, Al and Y, mean shifts from the blank were 0.37 V off, where predicting no shift gives 0.29, though the three came out in the measured order. From the stack with no layer, which wasn't the check's zero, they were 0.20 V off. The measured values were interpolated or scaled from other doses, and the other elements and quantities are unchecked at this one. Measured with Dy alone, in other stacks: about −0.25 V from a 1 nm cap, of which an unknown share reached the interface (Van Elshocht et al., Journal of Vacuum Science and Technology B 27, 209, 2009).", "limits": "There is no silicon channel, gate metal or fixed charge, and the layer was put at the interface by hand. The potentials have no explicit long-range electrostatics. PET-MAD's energies favour large dipoles more than r²SCAN's do, so it probably exaggerates differences between layers. The slab's free faces can set its gap. The melt's height is fixed by an assumed volume for each oxide, which the added thickness mostly repeats.", "note": "This is one small glass. Its step scatters from glass to glass by 0.6 to 1.2 V, depending on the layer, so only the mean of many is a prediction. A state's shares are as our DFT code divides it among the atoms, and another division would give other shares.", "caution": "Some of these results are doubtful; see the notes after them.", "zero_of_the_shifts": "The blank only adds HfO₂ to HfO₂, which should shift nothing, yet its vacuum step lies 0.41 ± 0.05 V from that of the stack with no layer, for an unknown cause. So the zero of these shifts is unsure by about that much, and those from the blank were mostly more negative than the measured ones.", "threshold_shift_of_all_cells_V": {"mean": -0.648, "standard_error": 0.07, "cells": 127, "mean_from_the_stack_with_no_layer": -0.243}, "r2SCAN": {"vacuum_step_hafnia_less_silica_eV": -1.214, "slab_gap_eV": 4.231, "highest_filled_state_shares": {"O": 0.94, "Si": 0.03, "Hf": 0.0, "Dy": 0.03}, "lowest_empty_state_shares": {"O": 0.57, "Si": 0.05, "Hf": 0.06, "Dy": 0.32}, "threshold_shift_V": 1.12, "largest_force_left_eV_per_angstrom": 0.089, "dopants": {"Dy": {"effective_coordination_number": 5.59, "oxygen_bond_angstrom": 2.265, "share_of_its_oxygens_on_Si": 0.38, "share_of_its_oxygens_on_Hf": 0.62}}, "Si_O_Si_bridges": 40, "oxygens_on_one_Si": 15, "O_O_bonds": 0}, "HSE06_on_that_structure": {"vacuum_step_hafnia_less_silica_eV": -1.311, "slab_gap_eV": 5.338}, "structure_from_the_learned_potentials": {"cell_angstrom": [10.5, 10.5, 30.0], "elements": "O O O O Si O O Si O O O Si O O Si O O Si O O O O O O O O O O Si O Si O Si O O Si O Si O O O O Si O Si O O Si O O Si Si Si O O Si O O O O O Si Si O Si Si O Si Si Si O O O O O O O O O O O Hf Hf O Hf Hf O O O O O O O O O O O O O Hf O Hf O Hf O O O Hf O O O O Hf O O O O O Hf O Hf O Hf Hf Hf Hf Hf Hf Hf Hf O O O Hf Hf O O Hf O O O Hf O Hf O Dy O Dy O O Dy Dy Dy Dy O O Dy Dy O O Dy O O O Dy O O O O O O Dy Dy O", "tags": "101111010100111100110011010010011000100010010101010101110000000101001001112111112221212111222121222222121211122211112212112111112122122222221112111111111111111111111111111111", "positions_angstrom": [[1.467, 2.093, 9.614], [8.316, 8.392, 5.274], [8.621, 0.825, 14.219], [0.899, 10.198, 12.592], [2.049, 2.514, 11.074], [7.807, 7.293, 11.854], [6.318, 6.711, 5.095], [6.1, 1.691, 17.417], [1.421, 1.264, 5.349], [1.415, 6.098, 11.048], [6.534, 1.057, 5.774], [5.37, 5.598, 5.787], [5.131, 1.529, 10.04], [4.449, 4.989, 9.248], [7.837, 1.496, 12.952], [0.749, 3.25, 11.831], [9.181, 1.003, 5.415], [1.27, 0.757, 8.646], [3.937, 6.376, 11.381], [8.92, 1.971, 11.798], [0.269, 9.429, 5.55], [5.67, 9.144, 5.582], [5.591, 4.358, 11.633], [3.09, 7.252, 9.093], [2.613, 5.385, 7.39], [8.818, 2.76, 16.007], [7.86, 4.992, 7.951], [8.038, 2.604, 7.132], [4.306, 4.881, 10.843], [3.978, 0.631, 5.55], [2.709, 4.539, 6.006], [9.141, 6.304, 9.754], [2.614, 7.072, 10.674], [3.137, 3.019, 6.303], [5.168, 0.045, 7.847], [8.206, 8.943, 8.174], [1.004, 10.077, 9.721], [0.126, 0.5, 5.933], [1.202, 4.577, 5.414], [2.591, 0.856, 7.719], [2.824, 1.384, 11.886], [9.595, 8.329, 7.596], [6.825, 8.054, 5.857], [2.394, 8.551, 11.28], [2.78, 1.459, 6.218], [5.222, 9.306, 10.284], [8.992, 4.563, 5.612], [8.883, 7.604, 10.665], [10.44, 6.802, 5.621], [5.646, 3.117, 16.842], [10.389, 5.257, 6.094], [0.962, 9.38, 11.246], [3.793, 6.082, 8.231], [6.976, 2.835, 13.266], [9.423, 3.72, 9.847], [8.548, 1.188, 15.794], [3.939, 5.173, 5.118], [8.042, 10.459, 7.609], [7.034, 8.044, 7.486], [0.086, 0.824, 7.545], [4.993, 6.322, 7.188], [9.786, 8.22, 5.98], [7.77, 4.099, 6.602], [8.143, 8.797, 9.768], [9.235, 4.966, 8.821], [5.149, 0.11, 9.431], [6.305, 4.276, 5.943], [5.329, 0.082, 6.224], [9.617, 3.388, 11.437], [7.97, 1.132, 6.497], [10.423, 5.112, 7.729], [10.231, 8.288, 11.215], [4.421, 4.959, 15.371], [9.828, 3.625, 21.187], [5.766, 7.165, 24.85], [10.479, 7.19, 21.373], [4.527, 3.921, 21.217], [4.782, 5.354, 18.856], [4.651, 0.012, 21.212], [5.563, 7.132, 16.429], [8.529, 1.914, 23.088], [1.809, 8.911, 24.477], [4.395, 0.162, 23.378], [2.506, 3.876, 17.371], [9.642, 3.664, 23.377], [5.828, 5.424, 20.714], [5.807, 5.408, 22.894], [4.835, 8.821, 18.933], [4.808, 0.687, 17.396], [9.465, 5.622, 19.667], [8.208, 7.16, 24.903], [2.956, 0.162, 24.901], [3.28, 5.412, 23.089], [7.644, 5.057, 17.9], [0.515, 7.164, 24.849], [1.825, 3.604, 20.85], [5.766, 3.661, 24.852], [0.558, 8.91, 22.892], [2.956, 3.661, 24.905], [1.808, 5.411, 24.477], [8.207, 0.161, 24.901], [7.061, 8.91, 24.478], [1.844, 0.225, 20.994], [1.809, 1.909, 24.477], [2.046, 5.756, 19.42], [0.557, 5.412, 22.891], [9.791, 1.958, 19.197], [0.628, 9.039, 20.794], [4.541, 7.119, 21.131], [3.279, 1.913, 23.088], [8.531, 8.911, 23.088], [8.528, 5.413, 23.087], [8.612, 7.216, 18.572], [9.837, 0.15, 21.174], [7.29, 5.212, 15.242], [4.07, 9.09, 14.847], [8.207, 3.663, 24.904], [5.807, 1.904, 22.895], [4.066, 7.059, 14.896], [0.556, 1.903, 22.893], [3.175, 3.672, 19.36], [4.462, 2.177, 19.355], [7.059, 1.91, 24.479], [5.926, 8.836, 20.716], [3.467, 7.194, 18.997], [0.578, 5.338, 20.806], [0.683, 1.85, 20.738], [8.746, 3.759, 19.28], [4.394, 3.663, 23.381], [9.023, 4.787, 16.182], [2.956, 7.161, 24.902], [5.807, 8.909, 22.894], [10.24, 4.117, 17.743], [9.645, 0.162, 23.376], [7.059, 5.411, 24.479], [3.279, 8.912, 23.088], [0.516, 3.664, 24.847], [4.394, 7.164, 23.378], [5.766, 0.163, 24.85], [0.515, 0.162, 24.849], [1.901, 1.848, 18.975], [5.87, 5.214, 16.779], [1.937, 1.519, 15.573], [9.645, 7.162, 23.376], [7.05, 7.124, 20.166], [7.042, 5.238, 13.055], [5.555, 7.027, 13.482], [6.077, 1.887, 20.708], [0.157, 4.821, 15.053], [2.198, 8.609, 19.566], [3.722, 2.847, 15.738], [3.382, 0.179, 19.417], [1.379, 5.759, 16.735], [5.707, 9.245, 16.782], [9.706, 6.621, 16.966], [7.129, 10.345, 20.424], [0.895, 5.369, 13.031], [0.618, 2.184, 17.191], [7.175, 1.903, 18.624], [3.028, 7.148, 17.075], [8.676, 0.012, 18.912], [3.166, 3.743, 11.167], [4.268, 1.648, 14.074], [7.555, 8.788, 17.85], [6.134, 8.697, 12.188], [7.149, 3.914, 20.514], [6.756, 0.371, 12.417], [9.589, 0.461, 16.786], [9.837, 8.658, 19.244], [9.198, 4.656, 12.367], [2.222, 6.437, 14.4], [2.581, 0.239, 13.944], [5.068, 2.155, 12.175], [7.006, 0.796, 16.298]]}, "structure_after_r2SCAN": {"cell_angstrom": [10.5, 10.5, 30.0], "elements": "O O O O Si O O Si O O O Si O O Si O O Si O O O O O O O O O O Si O Si O Si O O Si O Si O O O O Si O Si O O Si O O Si Si Si O O Si O O O O O Si Si O Si Si O Si Si Si O O O O O O O O O O O Hf Hf O Hf Hf O O O O O O O O O O O O O Hf O Hf O Hf O O O Hf O O O O Hf O O O O O Hf O Hf O Hf Hf Hf Hf Hf Hf Hf Hf O O O Hf Hf O O Hf O O O Hf O Hf O Dy O Dy O O Dy Dy Dy Dy O O Dy Dy O O Dy O O O Dy O O O O O O Dy Dy O", "tags": "101111010100111100110011010010011000100010010101010101110000000101001001112111112221212111222121222222121211122211112212112111112122122222221112111111111111111111111111111111", "positions_angstrom": [[1.484, 2.111, 9.564], [8.316, 8.392, 5.274], [8.849, 0.811, 13.965], [0.925, 10.296, 12.504], [2.115, 2.471, 11.011], [7.788, 7.336, 11.84], [6.318, 6.711, 5.095], [6.342, 1.734, 17.06], [1.421, 1.264, 5.349], [1.359, 6.116, 10.809], [6.534, 1.057, 5.774], [5.37, 5.598, 5.787], [5.296, 1.615, 9.916], [4.404, 4.98, 9.252], [7.956, 1.454, 12.768], [0.802, 3.125, 11.795], [9.181, 1.003, 5.415], [1.27, 0.757, 8.646], [3.846, 6.376, 11.371], [8.987, 1.893, 11.568], [0.269, 9.429, 5.55], [5.67, 9.144, 5.582], [5.589, 4.362, 11.559], [3.146, 7.31, 9.048], [2.613, 5.385, 7.39], [9.045, 2.762, 15.761], [7.86, 4.992, 7.951], [8.038, 2.604, 7.132], [4.273, 4.898, 10.845], [3.978, 0.631, 5.55], [2.709, 4.539, 6.006], [9.101, 6.297, 9.768], [2.58, 7.101, 10.583], [3.137, 3.019, 6.303], [5.168, 0.045, 7.847], [8.206, 8.943, 8.174], [0.999, 10.066, 9.691], [0.126, 0.5, 5.933], [1.202, 4.577, 5.414], [2.591, 0.856, 7.719], [2.979, 1.318, 11.68], [9.595, 8.329, 7.596], [6.825, 8.054, 5.857], [2.355, 8.542, 11.266], [2.78, 1.459, 6.218], [5.153, 9.394, 10.338], [8.992, 4.563, 5.612], [8.862, 7.625, 10.663], [10.44, 6.802, 5.621], [5.956, 3.16, 16.457], [10.389, 5.257, 6.094], [0.941, 9.396, 11.215], [3.793, 6.082, 8.231], [7.144, 2.824, 13.087], [9.487, 3.689, 9.77], [8.804, 1.186, 15.529], [3.939, 5.173, 5.118], [8.042, 10.459, 7.609], [7.034, 8.044, 7.486], [0.086, 0.824, 7.545], [4.993, 6.322, 7.188], [9.786, 8.22, 5.98], [7.77, 4.099, 6.602], [8.148, 8.818, 9.76], [9.235, 4.966, 8.821], [5.184, 0.156, 9.421], [6.305, 4.276, 5.943], [5.329, 0.082, 6.224], [9.7, 3.32, 11.339], [7.97, 1.132, 6.497], [10.423, 5.112, 7.729], [10.213, 8.31, 11.214], [4.542, 4.957, 15.166], [10.035, 3.713, 20.798], [5.972, 7.256, 24.445], [10.724, 7.278, 20.979], [4.722, 3.995, 20.813], [4.981, 5.425, 18.477], [4.843, 0.107, 20.796], [5.739, 7.176, 16.117], [8.735, 2.004, 22.683], [2.015, 9.001, 24.071], [4.601, 0.252, 22.972], [2.66, 3.93, 17.04], [9.849, 3.754, 22.972], [6.039, 5.507, 20.332], [6.013, 5.499, 22.489], [5.048, 8.922, 18.528], [5.007, 0.771, 16.96], [9.634, 5.727, 19.341], [8.414, 7.25, 24.498], [3.163, 0.252, 24.496], [3.486, 5.502, 22.684], [7.847, 5.123, 17.585], [0.722, 7.254, 24.443], [2.018, 3.696, 20.481], [5.972, 3.752, 24.447], [0.765, 9.0, 22.486], [3.163, 3.752, 24.499], [2.014, 5.502, 24.071], [8.414, 0.251, 24.496], [7.267, 9.001, 24.073], [2.061, 0.309, 20.612], [2.015, 2.0, 24.072], [2.261, 5.852, 19.023], [0.763, 5.502, 22.485], [9.988, 2.034, 18.834], [0.856, 9.114, 20.399], [4.732, 7.209, 20.726], [3.486, 2.003, 22.683], [8.737, 9.001, 22.682], [8.734, 5.503, 22.681], [8.826, 7.273, 18.197], [10.048, 0.218, 20.756], [7.493, 5.257, 14.966], [4.463, 9.051, 14.17], [8.414, 3.753, 24.499], [6.013, 1.994, 22.49], [4.193, 7.002, 14.63], [0.762, 1.993, 22.487], [3.368, 3.763, 19.005], [4.671, 2.276, 18.901], [7.266, 2.0, 24.074], [6.125, 8.927, 20.329], [3.69, 7.287, 18.614], [0.784, 5.433, 20.408], [0.894, 1.929, 20.354], [8.948, 3.834, 18.951], [4.6, 3.753, 22.976], [9.228, 4.808, 15.875], [3.163, 7.252, 24.497], [6.014, 9.0, 22.489], [10.437, 4.215, 17.464], [9.851, 0.253, 22.97], [7.266, 5.502, 24.074], [3.486, 9.002, 22.682], [0.723, 3.754, 24.441], [4.601, 7.254, 22.973], [5.973, 0.253, 24.445], [0.722, 0.252, 24.443], [2.108, 1.934, 18.623], [6.07, 5.254, 16.471], [2.157, 1.45, 15.37], [9.851, 7.253, 22.97], [7.229, 7.202, 19.786], [7.17, 5.25, 12.821], [5.647, 6.808, 13.273], [6.247, 1.971, 20.31], [0.393, 4.716, 14.813], [2.427, 8.697, 19.178], [3.936, 2.769, 15.577], [3.571, 0.261, 19.017], [1.575, 5.804, 16.41], [5.961, 9.282, 16.453], [9.899, 6.666, 16.59], [7.327, 10.426, 20.083], [1.074, 5.268, 12.796], [0.796, 2.269, 16.864], [7.378, 1.94, 18.293], [3.214, 7.284, 16.692], [8.903, 0.076, 18.604], [3.117, 3.79, 11.222], [4.393, 1.632, 13.871], [7.762, 8.86, 17.514], [5.994, 8.723, 12.273], [7.334, 3.988, 20.163], [6.823, 0.363, 12.322], [9.856, 0.467, 16.499], [10.059, 8.706, 18.864], [9.337, 4.607, 12.258], [2.324, 6.435, 14.176], [2.749, 0.206, 13.7], [5.243, 2.166, 12.036], [7.261, 0.788, 16.01]]}, "notes_on_the_results": {"known_limit": "Where our DFT code holds a lanthanide's 4f shell in the core, it uses pslibrary's PAW files with an added f projector. That projector was set by agreement with VASP, so a repeat in VASP isn't wholly independent. "}, "run_times": ["melt and quench of 2 cells with the learned potential PET-MAD, 64 runs (174 atoms): 2,479 to 5,408 s each on 4 vCPUs (AMD EPYC, Intel Xeon).", "r²SCAN relaxation in our DFT code, 127 runs (174 atoms): 151 to 1,354 s each on 16 vCPUs (AMD EPYC, Intel Xeon).", "HSE06 single point in our DFT code, 4 runs (174 atoms): 646 to 1,273 s each on 16 vCPUs (AMD EPYC, Intel Xeon)."]}